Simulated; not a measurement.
{"step": "CH2ICHO* → CH2ICO* + H*", "face": "Ru(0001)", "about": "Part of a network of reactions for the thermal atomic layer deposition of Ru on itself. The slab was cut from the crystal at rev-vdW-DF2's lattice (a = 2.711, c = 4.276 Å), and is 6.4 Å thick, with its lowest 50% of atoms held. In rev-vdW-DF2's tests of this slab with Cl, CO and an adatom, a finer k-mesh than the energies' moved an energy of adsorption by up to 0.01 eV (0.5%), a wider cell (where the site was the same) by 0.01 eV (0.6%), and more held layers by 0.07 eV (3.3%), where the percentages are of those energies' mean size.", "method": "Plane-wave PAW DFT in our DFT code. rev-vdW-DF2 made the structures and vibrations, from starts that learned potentials proposed, and r²SCAN+rVV10, optB88-vdW and RPBE are single points on those structures. optB88-vdW is close kin to rev-vdW-DF2, so their agreement shows little, and RPBE has no dispersion, so it binds large fragments too weakly. A star marks what is adsorbed. Each fragment is alone in its cell on a clean face, where a film that grows is crowded and rough. Energies are electronic, with no zero-point energy unless they say so. The slab is Ru64, with its lowest 32 atoms held, in a cell of 1.02 nm² by 22.5 Å, with a dipole correction. Its k-mesh is 2×2 shifted for structures and 3×3 shifted for energies, which are extrapolated from a Gaussian smearing of 0.2 eV. Each energy had a search for lower electronic states. rev-vdW-DF2's also tested for a magnet, and the other methods have spin only where it found one. Wavenumbers are with the slab held still, so by the reduced mass the stretch of a bond to one of its atoms is too low, by up to about half where that atom is much the lighter. Reactants and products are each at their lowest found, and apart, from runs that aren't among those timed here. Free molecules and solids were relaxed in rev-vdW-DF2 too, in cells and meshes of their own, and each method has one cutoff for them and the slab. Atoms count as bonded within 1.22 times the sum of their covalent radii plus 0.1 Å, and hollows of different stacking aren't told apart.", "search": "The learned potential PET-MAD began 18 scans and 40 guesses with the bonds half made, and refined the lowest, which it also tried at 24 other places. Another learned potential climbed from 32 copies of the lowest tops. DFT tried 2 of the lowest paths, and a lower one may exist. Moves between sites and conformers are taken to be faster than the step. One calculator jumped between all these structures, which is the likely cause of any warning on its trajectory's energy.", "known_errors": ["Against 15 barriers of small molecules on Ru, Rh, Ir and NiAl, derived from measurements (three are those of functionals that match molecular beams, one of them RPBE), the mean absolute error was 0.41 eV (46% of the mean size) in rev-vdW-DF2, 0.50 (55%) in r²SCAN+rVV10, 0.35 (39%) in optB88-vdW and 0.16 (18%) in RPBE. On average rev-vdW-DF2 put the 7 from the gas 0.56 eV (77%) too low, the 5 splittings on the surface 0.29 eV (31%) too low and the 3 recombinations 0.28 eV (22%) too high. In rev-vdW-DF2, 29 differences between them of over 0.2 eV (0.87 on average) were 58% off, and 86% had the right sign. So rev-vdW-DF2 missed our pass mark (0.2 eV and 25%, with differences under 50% off and 85% right in sign). RPBE met it. Trends between faces are barely tested. No measured case had a halogen, a precursor or a large ligand, or was on Mo or a silicide.", "A random 162 steps were searched again on PET-MAD alone, about three times as hard and from another seed. In rev-vdW-DF2 its top was over 0.1 eV lower (about 14% of a typical barrier) in 24, and that much higher in 11. Only 10 of the lower ones were converged saddles that lead to the products, and those were at most 0.5 eV lower.", "As a test of the program alone, VASP made r²SCAN+rVV10 single points on the same structures for 1099 steps of smaller fragments without spin. Its barriers differed from our DFT code's by a mean 0.004 eV (0.6% of their mean size), and by at most 0.03."], "outcome": "The top is a saddle that was converged on DFT's forces, with a negative curvature along its mode. DFT relaxations from its two sides gave the structures before and after it. Those could stop at 0.05 eV/Å, so either may be a shelf and no true minimum.", "top_above_the_reactants_eV": {"rev-vdW-DF2": 0.13, "r²SCAN+rVV10": 0.12, "optB88-vdW": 0.19, "RPBE": 0.1, "range": "0.09 eV, 67% of their mean size (0.07 eV without RPBE)"}, "top_above_the_free_molecule_eV": {"rev-vdW-DF2": -2.01, "r²SCAN+rVV10": -2.36, "optB88-vdW": -1.86, "RPBE": -0.49, "range": "1.87 eV, 111% of their mean size (0.50 eV without RPBE)", "signs": "agree"}, "rates": {"about": "By transition-state theory, at kT/h over the highest in free energy of the top and the two sides, with no tunnelling, diffusion or count of equivalent paths. Where two fragments meet, a constant is per site, and is to be multiplied by both coverages. The adsorbate's atoms vibrate harmonically on a rigid slab, with imaginary modes and those under 50 cm⁻¹ raised to that, which understates the entropy of what is loosely bound.", "°C": [200, 300, 400], "forward": {"rev-vdW-DF2_zero_point_change_to_the_top_eV": -0.14, "rev-vdW-DF2_prefactor_over_the_top_at_300_°C_per_s": "1.0e+13", "log10_rate_constant_per_s": {"rev-vdW-DF2": [13.0, 13.1, 13.1], "r²SCAN+rVV10": [13.0, 13.1, 13.1], "optB88-vdW": [12.4, 12.5, 12.7], "RPBE": [13.0, 13.1, 13.1], "range": [0.6, 0.6, 0.4], "range_without_RPBE": [0.6, 0.6, 0.4]}}, "from_the_gas": {"about": "Of an ideal gas that is trapped at every collision, and then either leaves or takes this step, on 15 sites a nm².", "collisions_per_site_and_s_at_10_Pa": [6200.0, 5600.0, 5200.0], "log10_chance_per_collision": {"rev-vdW-DF2": [0.0, 0.0, 0.0], "r²SCAN+rVV10": [0.0, 0.0, 0.0], "optB88-vdW": [0.0, 0.0, 0.0], "RPBE": [-0.1, -0.5, -1.0], "range": [0.1, 0.5, 1.0], "range_without_RPBE": [0.0, 0.0, 0.0]}}}, "in_rev-vdW-DF2": {"apart": {"CH2ICHO*": "O to 2 Ru; C to 1 Ru; I to 2 Ru", "H*": "H to 3 Ru"}, "along_the_path": {"before": {"eV_against_the_top_on_the_structures_mesh": -0.12, "parting_C2–H3_Å": 1.2, "bonded": "O to 1 Ru; C to 2 Ru; H to 1 Ru; I to 2 Ru"}, "top": {"eV_against_the_top_on_the_structures_mesh": 0.0, "parting_C2–H3_Å": 1.6, "bonded": "O to 1 Ru; C to 2 Ru; H to 1 Ru; I to 2 Ru"}, "after": {"eV_against_the_top_on_the_structures_mesh": -2.41, "parting_C2–H3_Å": 4.7, "bonded": "O to 1 Ru; C to 3 Ru; H to 3 Ru; C to 1 Ru; I to 3 Ru"}}, "at_the_top": {"bonds_to_the_slab_Å": {"O1–Ru(s)": [2.11], "C2–Ru(s)": [2.09, 2.52], "H3–Ru(s)": [1.7], "I7–Ru(s)": [2.66, 2.75]}, "own_bonds_Å": {"O1–C2": 1.31, "C2–C4": 1.52, "C4–H5": 1.1, "C4–H6": 1.1, "C4–I7": 2.26}, "bader_charge_e": -0.48, "bader_charges_e": {"O1": -1.03, "C2": 0.52, "H3": -0.13, "C4": -0.14, "H5": 0.06, "H6": 0.07, "I7": 0.17}, "work_function_eV": {"clean": 5.3, "with_it": 4.51}, "d_band_centre_of_the_bonded_atoms_when_clean_eV": -1.46, "largest_move_of_a_slab_atom_Å": 0.06, "wavenumbers_cm-1": "659i 62 73 96 119 168 270 293 390 459 576 671 711 949 1009 1056 1198 1365 1727 2963 3046", "structure_Å": "O1 0.00 0.00 2.04; C2 0.14 1.28 1.80; H3 -1.35 1.85 1.72; C4 0.54 2.09 3.02; H5 -0.22 2.18 3.81; H6 1.49 1.71 3.42; I7 1.00 4.20 2.36; Ru(s) -0.24 -0.56 0.02; Ru(s) -1.57 1.83 0.04; Ru(s) 1.10 1.75 0.01; Ru(s) 2.48 4.15 0.04; Ru(s) -0.24 4.21 0.01"}}, "notes": ["CH2ICO* has no energy, as it relaxed to CH2CO* + I*.", "Past the top further bonds part, to give CH2CO* + H* + I*, so the path doesn't end at the equation's products, and any backward rate follows only from detailed balance.", "No barrier was sought between the gas and its adsorbed state."], "run_times": ["a search for a fragment's poses with the learned potential PET-MAD (71 atoms): 499 s on 16 vCPUs (Intel Xeon).", "a search for a step's saddles with the learned potential PET-MAD (71 atoms): 1,592 s on 16 vCPUs (Intel Xeon).", "rev-vdW-DF2 search for a saddle and its ends in our DFT code, with the learned potential PET-MAD choosing the steps (71 atoms): 935 s on 16 vCPUs (AMD EPYC).", "rev-vdW-DF2 relaxation of a slab in our DFT code (64 atoms): 29 s on 16 vCPUs (AMD EPYC).", "rev-vdW-DF2 single point on a slab in our DFT code, with a search for lower electronic states, 3 runs (64 to 71 atoms): 16 to 310 s each on 16 vCPUs (AMD EPYC).", "r²SCAN+rVV10 single point on a slab in our DFT code, with a search for lower electronic states, 2 runs (64 to 71 atoms): 130 to 144 s each on 16 vCPUs (AMD EPYC).", "optB88-vdW single point on a slab in our DFT code, with a search for lower electronic states, 2 runs (64 to 71 atoms): 32 to 63 s each on 16 vCPUs (AMD EPYC).", "RPBE single point on a slab in our DFT code, with a search for lower electronic states, 2 runs (64 to 71 atoms): 24 to 77 s each on 16 vCPUs (AMD EPYC, Intel Xeon).", "searches for saddles and their ends with a learned potential, and not DFT (71 atoms): 7 s on one shared H100.", "rev-vdW-DF2 force constants of an adsorbate by finite differences in our DFT code, 2 runs (71 atoms): 273 to 684 s each on 16 vCPUs (AMD EPYC, Intel Xeon)."]}